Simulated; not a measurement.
{"formula": "ScCo3Zn9", "space_group": "C2/m", "property": "orbital make-up of the electronic states", "method": {"name": "r²SCAN, with Löwdin's projections of the states", "program": "our DFT code", "known_error": "In our tests on 61 crystals, our DFT code and VASP agreed within 0.05 eV on a centre and 1 point on a share nine times in ten, but another choice of orbitals often changes a share by 10 to 60% of itself, and typically moves a centre by 0.1 eV, or by 0.3 for an early metal's d and 0.7 for a metal's p."}, "notes": ["Our DFT code projects the states on free atoms' orbitals, made orthogonal by Löwdin's method, and our own script averages over energy, so counts and shares are approximate.", "A shell's centre is the mean energy of the middle 80% of its filled states, over all its element's atoms, and its marks are the means around their 10% and 90% points. Its count includes its share of the bonds, so a formally empty shell has one too.", "In our tests against measurement (in arXiv:1505.05245 and arXiv:2007.11150), r²SCAN put the d states of Zn and Cd 1.6 to 3.2 eV too high.", "Energies are from the Fermi level, and states are counted down to −12 eV, or −17 for Sc 3d and Zn 3d. A shell may have gaps between its marks, so its centre is a mean and needn't be a level. Weight in a distant band can pull a mark far out, and the centre too.", "Densities of states are of both spins, and are converged to about 5%, except beside narrow peaks and in dips. Those at the Fermi level are averaged over about 0.1 eV, so beside a steep edge they take in its tail.", "The d shell of Sc is wide enough to take in part of the neighbours' states, so its weight in the filled states and at the Fermi level can be too high.", "The remaining notes are on the crystal's structure and ground state.", "r²SCAN puts the magnetic metals Cr, Fe and Co too low in energy beside many of their compounds, so one that has been made can seem unstable, most of all where that element is among its competing phases.", "r²SCAN can give a metal moments that are too large, or that the real one lacks, and can choose the wrong order."], "caution": "Some of these results are doubtful; see the notes after them.", "values": {"filled_shells": {"Sc 3d": {"electrons_per_atom": 2.2, "centre_eV": -1.93, "lower_mark_eV": -6.0, "upper_mark_eV": -0.2}, "Co 3d": {"electrons_per_atom": 8.0, "centre_eV": -2.12, "lower_mark_eV": -3.9, "upper_mark_eV": -0.7}, "Zn 3d": {"electrons_per_atom": 10.0, "centre_eV": -7.58, "lower_mark_eV": -8.2, "upper_mark_eV": -7.0}}, "states_at_the_fermi_level_per_eV_per_atom": 0.45, "mean_states_per_eV_per_atom_in_ranges_from_the_fermi_level": {"−1.5 to 0 eV": 0.64, "−0.3 to 0 eV": 0.38, "0 to 0.3 eV": 0.5, "0 to 1.5 eV": 0.5}, "shares_at_the_fermi_level_percent": {"Co 3d": 39, "Sc 3d": 19, "Zn 3d": 2, "the rest": 40}, "states_at_the_fermi_level_per_eV_per_atom_of_its_element": {"Sc 3d": 1.13, "Co 3d": 0.75, "Zn 3d": 0.01}}, "structure": {"cell": {"a": 4.901, "b": 11.92, "c": 6.593, "beta": 111.25}, "sites": [["Sc", "2a", 0, 0, 0], ["Co", "2c", 0, 0, 0.5], ["Co", "4e", 0.25, 0.25, 0], ["Zn", "2d", 0, 0.5, 0.5], ["Zn", "8j", 0.1134, 0.3902, 0.2162], ["Zn", "8j", 0.1538, 0.1727, 0.3346]], "relaxed_in": "r²SCAN", "starting_structure": "a calculated one from the Alexandria database"}, "ground_state": {"method": "r²SCAN", "program": "our DFT code", "energy_above_hull_meV_per_atom": 20, "magnetic_order": "ferromagnetic"}, "notes_on_the_results": {"notes": ["Within 1.5 eV of the Fermi level the density of states, per eV and atom and averaged over about 0.1 eV, is highest (1.02) at −0.80 eV. Within 1.5 eV of the Fermi level it is lowest (0.31) at −0.30 eV.", "The rest of the states lies in shells that aren't named, such as most elements' outer s, or in no orbital, as between the atoms. At the Fermi level it is so large that the named shells are a poor description. Most metals' empty p shells aren't projected on, so their neighbours' counts and shares take in part of that weight."]}, "run_times": {"this_property": ["Our DFT code, r²SCAN single point with density of states (13 atoms, 384 k-points, 2,816-point k-mesh for the density of states, spin-polarised): 2.9 min on 16 vCPUs (AMD EPYC)."]}}